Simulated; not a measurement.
{"formula": "MnPt5Au2", "space_group": "I4/mmm", "property": "magnetic ground state among collinear orders", "method": {"name": "r²SCAN", "program": "dft", "known_error": "On metals of V to Ni other than oxides and halides in our tests, it told rightly whether a magnet has a net moment or is an antiferromagnet in 82 of 96, made strong magnets' net moments 14% too large on average, and gave moments to 13 of 22 that have no magnetic order. Its competing phases and elements may have used any of our builds. Put on one zero, their energies agreed within 0.13 meV per atom in nine of ten, but about one magnetic run in fifty ended in another state."}, "notes": ["The moments are spins alone, and a site's is that within a sphere whose radius is about 0.4 of its atom's shortest bond.", "A label such as Pt1 counts that element's sites, in the structure's order.", "The values with spin–orbit coupling rest on a further run, with no atom moved and the spins started along c. All the others leave it out.", "Moments that are too large can reverse the polarisation's sign, as they do in iron.", "In our tests r²SCAN made most magnetic metals' net moments too large, a few by over half. A weak moment can be several times too large, and even a large one may not be real."], "caution": "Some of these results are doubtful; see the notes after them.", "values": {"magnetic_order": "ferromagnetic", "kind_of_order_is_decided_in_this_method": false, "net_moment_μB_per_formula_unit": 5.59, "magnetisation_T": 0.52, "site_moments_μB": {"Mn": 4.09, "Pt1": 0.41, "Pt2": 0.25, "Au": 0.04}, "spin_polarisation_at_fermi_level_percent": -2, "with_spin_orbit": {"sizes_of_spin_moments_μB": {"Mn": 4.06, "Pt": {"from": 0.19, "to": 0.34}}, "net_spin_moment_μB_per_formula_unit": 5.21}, "without_it_on_the_same_k_points": {"sizes_of_spin_moments_μB": {"Mn": 4.08, "Pt": {"from": 0.23, "to": 0.4}}, "net_spin_moment_μB_per_formula_unit": 5.47}, "list_of_orders": [{"order": "parallel spins", "energy_meV_per_magnetic_atom": 0}, {"order": "spins opposed in none of the Mn–Mn pairs at 3.97 Å and all at 8.45 Å", "energy_meV_per_magnetic_atom": 3.8}, {"order": "spins opposed in half of the Mn–Mn pairs at 3.97 Å and half at 8.45 Å", "energy_meV_per_magnetic_atom": 11.3}, {"order": "spins opposed in half of the Mn–Mn pairs at 3.97 Å and 1/4 at 8.45 Å", "energy_meV_per_magnetic_atom": 17.4}, {"order": "spins opposed in all of the Mn–Mn pairs at 3.97 Å and half at 8.45 Å", "energy_meV_per_magnetic_atom": 53}]}, "structure": {"cell": {"a": 3.965, "c": 15.98}, "sites": [["Mn", "2a", 0, 0, 0], ["Pt", "2b", 0, 0, 0.5], ["Pt", "8g", 0, 0.5, 0.1184], ["Au", "4e", 0, 0, 0.2522]], "relaxed_in": "r²SCAN", "starting_structure": "a calculated one from the Alexandria database"}, "ground_state": {"method": "r²SCAN", "program": "dft", "energy_above_hull_meV_per_atom": 40}, "notes_on_the_results": {"notes": ["By their coarse meshes of k-points, the list's energies can be several meV off.", "The polarisation is averaged over about 0.1 eV, and is negative since it favours the minority spin.", "The magnetic order is undecided, since the lowest states are too close to rank with confidence. One of them has opposed spins and no net moment, and the values are for another.", "This is the lowest state found from six collinear starts. The list's distances and energies, per Mn, are from rougher runs with fewer k-points, on the structure relaxed from parallel spins. With the two compared states relaxed and with the full k-points, the best other state lies 2.7 meV per Mn higher."]}}